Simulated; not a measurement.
{"formula": "Y2RuGeSi", "space_group": "C2/m", "property": "band gap", "method": {"name": "HSE06, without phonons or spin–orbit coupling", "program": "dft", "known_error": "In our tests HSE06 closed several narrow gaps, of up to 0.3 eV, and an optical one of 0.75 eV. A zero can also be false where the real crystal has a lower symmetry."}, "caution": "The crystal's structure or ground state is in some doubt; see the notes after the results.", "values": {"band_gap_eV": 0.0}, "structure": {"cell": {"a": 10.695, "b": 4.209, "c": 10.174, "beta": 118.48}, "sites": [["Y", "4i", 0.0032, 0, 0.1718], ["Y", "4i", 0.1855, 0, 0.6119], ["Ru", "4i", 0.2674, 0, 0.1218], ["Ge", "4i", 0.4892, 0, 0.6255], ["Si", "4i", 0.3508, 0, 0.9373]], "relaxed_in": "r²SCAN", "starting_structure": "a calculated one from the Open Quantum Materials Database"}, "ground_state": {"method": "r²SCAN", "program": "dft", "energy_above_hull_meV_per_atom": 25, "band_gap_eV": 0.0, "magnetic_order": "ferromagnetic", "kind_of_order_is_decided_in_this_method": false}, "notes_on_the_results": {"notes": ["Neither spin has a gap at the Fermi level in HSE06.", "The remaining notes are on the crystal's structure and ground state.", "The magnetic order is undecided, since a rougher run with opposed spins, which are slight within the atomic spheres, ended near or below parallel spins and wasn't followed up. DFT often gives a metal weak moments that the real one lacks, so this one's may not be real."]}, "run_times": {"this_property": ["HSE06 single point with band energies (10 atoms, 100 k-points, bands at 10 k-points, spin-polarised): 96 s on 16 vCPUs (AMD EPYC)."]}}